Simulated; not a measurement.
{"formula": "RhSbAs", "space_group": "P2_1/c", "property": "point defect", "of": {"defect": "Te on As's site"}, "method": {"name": "r²SCAN supercell at one k-point, searched from several starting structures in PBEsol, corrected for its size, and set against HSE06's band edges", "program": "VASP 6.6.1, with our DFT code for the band edges and the permittivity, and pydefect 0.10.1 for the correction"}, "notes": ["Only the nearest neighbours are listed, so longer bonds may be left out."], "caution": "Some of these results are doubtful; see the notes after them.", "values": {"host_band_gap_eV": 0.59, "stable_charges": [1, 0], "further_charges_may_be_stable": true, "transition_levels": [{"charges": "+1/0", "above_valence_band_eV": 0.58, "below_conduction_band_eV": 0.01, "kind": "shallow donor"}], "formation_energy_with_fermi_level_at_valence_band_top_eV": {"+1": 0.12, "0": 0.7}, "formation_energy_with_fermi_level_in_mid_gap_eV": 0.42, "growth_for_these_energies": {"favours_the_defect": "most", "chemical_potentials_from_elements_at_0_K_eV": {"Te": -0.21, "As": -0.23}, "in_equilibrium_with": ["solid RhSbTe from the Materials Project"]}}, "structure": {"cell": {"a": 6.384, "b": 6.352, "c": 6.433, "beta": 114.83}, "sites": [["Rh", "4e", 0.2152, 0.008, 0.2062], ["Sb", "4e", 0.3445, 0.6285, 0.134], ["As", "4e", 0.1524, 0.1368, 0.8252]], "relaxed_in": "r²SCAN", "starting_structure": "a calculated one from the Materials Project"}, "ground_state": {"method": "r²SCAN", "program": "our DFT code", "energy_above_hull_meV_per_atom": 0, "magnetic_order": "none"}, "notes_on_the_results": {"notes": ["Charges from +1 to −1 were calculated, in a supercell of 72 atoms whose images lie 11.7 Å apart. There, at one mean-value k-point, away from Γ, VASP relaxed ten defect structures with PBEsol, and then, with r²SCAN, the best at each charge that the defect held. A relaxation stops, often at its first step in the second functional, once it is predicted to gain under 4 meV more in the first or 8 meV in the second, and that gain is counted. One that runs out of steps may have up to 50 meV left. The size correction (after Kumagai and Oba) uses a static permittivity of 29 to 31 by axis, from our DFT code's perturbation theory with r²SCAN. That functional gives this crystal a direct gap of only 0.50 eV, so the permittivity is a rough one, from a coarse k-mesh that avoids the points of high symmetry.", "Aligned by the mean electrostatic potential, HSE06's valence-band top lies 0.17 eV below r²SCAN's, and its conduction-band bottom level with r²SCAN's, whose gap is 0.42 eV with the supercell's settings. These values leave out spin–orbit coupling, which narrows the ground state's gap by 0.03 eV. Unless it is said below, a deep level stays put while those edges move, so its depth changes by that edge's shift.", "The level (+1/0) is shallow: no deeper state of its electron was found by a search that began in PBEsol, and a hydrogen-like model with a calculated band mass of 0.66 free-electron masses binds it by under 0.01 eV.", "At a charge of +1, it has 3 Rh at 2.55 Å and 1 Sb at 2.80 Å, where As had 3 Rh at 2.46 Å and 1 Sb at 2.67 Å.", "This method can miss carriers that trap themselves on low-spin Co in its oxides, so it may miss one on Rh here, and a shallow level may in truth be deep. At a charge of −1 the extra electrons spread widely from each of the search's usual starting structures that settled in PBEsol, whose conduction band lies too low. So four distorted starting structures were relaxed again at a k-point where that band lies 0.27 eV higher. None gave a settled structure with those electrons localised in the gap. A DX centre isn't ruled out.", "With the Fermi level at the valence-band top, the formation energy is 1.41 eV at a charge of −1. By these runs that charge is never stable, and in a larger cell the defect may not keep it.", "The remaining notes are on the crystal's structure and ground state.", "In r²SCAN, a gap as narrow as this crystal's is often half the real one, or less."], "on_the_method": {"known_error": "Twenty donors' levels were 0.15 eV from measured ones on average, but the seven deeper than 0.1 eV were 0.4 off and the worst 1.4; formation energies were 0.5 eV off for Schottky and Frenkel pairs, nearly all in halides, and a like calculation of neutral oxygen vacancies was 0.8 eV off."}}, "run_times": {"this_property": ["Our DFT code, r²SCAN single point (12 atoms, 40 k-points): 6 s on 4 vCPUs (AMD EPYC 9R45).", "Our DFT code, HSE06 single point with band energies (12 atoms, 72 k-points, bands at 8 k-points): 3.7 min on 16 vCPUs (AMD EPYC).", "Our DFT code, r²SCAN single point with band energies (12 atoms, 90 k-points, bands at 4 k-points): 15 s on 4 vCPUs (AMD EPYC).", "Our DFT code, r²SCAN DFPT permittivity and Born charges with their ground state (12 atoms, 36 k-points): 2.7 min on 16 vCPUs (AMD EPYC).", "Our DFT code, r²SCAN DFPT Γ-point phonons with their ground state (12 atoms, 36 k-points): 12 min on 16 vCPUs (AMD EPYC).", "pydefect, finite-size charge corrections, 10 runs: 2 to 3 s each on 4 vCPUs, summing to 22 s.", "Its runs, timed or not, include those on the perfect crystal, and any on an element, but not those behind its hull of competing phases."]}}